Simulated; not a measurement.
{"formula": "Bi2NiScO6", "space_group": "Pc", "property": "effective masses", "method": {"name": "r²SCAN+U without spin–orbit coupling or phonons, as the bare bands' conductivity masses, averaged over each edge's carriers at 300 K", "program": "The DFT code and BoltzTraP2 26.3.1"}, "notes": ["A carrier's mass is the harmonic mean over directions.", "The distance to the next band is the least at one k-point, among the states within 0.1 eV of the edge.", "The moments are held in their order, which a real crystal may have lost at 300 K. Another order, even of nearly the same energy, can halve or double a heavy mass.", "These masses can depend strongly on the U, and with the same U two codes differed by a quarter in one of our tests. Real carriers in such a crystal may hop as small polarons, which are left out.", "Coordinates of k are in the reciprocal axes of the conventional cell.", "The remaining notes are on the crystal's structure and ground state.", "In our tests on oxides of divalent Mn or Ni, the gap in r²SCAN with a U was mostly too narrow, by up to 1.8 eV.", "r²SCAN+U can choose the wrong magnetic order, or give one to a crystal that really has none."], "caution": "Some of these results are doubtful; see the notes after them.", "values": {"electron_mass_mₑ": 6.4, "electron_masses_by_direction_mₑ": {"at 3° from c": 3.7, "at 3° from the normal to the bc plane": 9.9, "along b": 11}, "electron_density_of_states_mass_mₑ": 11, "effective_density_of_conduction_states_at_300_K_per_cm3": 8.7e+20, "conduction_bottom_at": "near k = (0.46, 0.19, −0.64)", "distance_to_the_next_conduction_band_of_its_spin_eV": 2.93, "hole_mass_mₑ": 5.8, "hole_masses_by_direction_mₑ": {"at 3° from c": 4.6, "along b": 4.8, "at 3° from the normal to the bc plane": 10}, "hole_density_of_states_mass_mₑ": 8.0, "effective_density_of_valence_states_at_300_K_per_cm3": 5.6e+20, "valence_top_at": "near k = (0.39, 0.18, −0.76)", "distance_to_the_next_valence_band_of_its_spin_eV": 0.08}, "structure": {"cell": {"a": 5.439, "b": 5.808, "c": 9.57, "beta": 124.55}, "sites": [["Bi", "2a", 0, 0.1926, 0], ["Bi", "2a", 0.4558, 0.2934, 0.4772], ["Ni", "2a", 0.7171, 0.255, 0.2279], ["Sc", "2a", 0.2192, 0.2488, 0.7326], ["O", "2a", 0.0838, 0.0745, 0.269], ["O", "2a", 0.3388, 0.4399, 0.1768], ["O", "2a", 0.4477, 0.0374, 0.6558], ["O", "2a", 0.5966, 0.2895, 0.9811], ["O", "2a", 0.8481, 0.1955, 0.4745], ["O", "2a", 0.9465, 0.4209, 0.7888]], "relaxed_in": "r²SCAN+U (U = 2.4 eV on Ni)", "starting_structure": "a calculated one from the Alexandria database"}, "ground_state": {"method": "r²SCAN+U", "program": "dft", "energy_above_hull_meV_per_atom": 85, "magnetic_order": "antiferromagnetic"}, "notes_on_the_results": {"notes": ["The conduction band comes within 0.02 eV of its bottom at a point near k = (0.45, 0.17, −0.62) too.", "The gap of these bands, 0.38 eV, is well under HSE06's, 1.04, but HSE06 can overstate the gaps of such compounds, so either may be the nearer.", "The real crystal may be a metal, without these band edges.", "The remaining notes are on the crystal's structure and ground state.", "The crystal's relaxation began in space group P2_1/c with 20 atoms in the primitive cell, and didn't keep that symmetry.", "Against the structure on which the magnetic orders were first compared, the lowest one's relaxation shifts atoms by up to 0.21 Å."], "on_the_method": {"known_error": "We have no test on magnets or on bands as narrow as its electrons' and holes', whose masses depend strongly on the functional and the U, and whose real carriers often hop as small polarons."}}, "run_times": {"this_property": ["r²SCAN+U single point with band energies, 6 runs (20 atoms, 150 k-points, spin-polarised): from 32 s (bands at 2 k-points) to 2.8 min (bands at 320 k-points) on 16 vCPUs (AMD EPYC), summing to 10 min.", "BoltzTraP2, band interpolation and Boltzmann transport (20 atoms, 8 bands, 630 irreducible k-points): 9 s on 4 vCPUs (AMD EPYC).", "Together these used 2.7 vCPU-hours."]}}